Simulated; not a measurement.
{"title": "On α-AlF₃(01-12) at its fivefold site, one Al atom takes 2 OiPr in exchange for the surface's halide", "sort": "ligand exchange", "process": "A model of a step in thermal atomic layer etching. Materials and reagents are varied systematically, so this pair needn't be a known or workable etch.", "surface": "α-AlF₃(01-12) at its fivefold site. The reacting atom is one of the top Al atoms, chosen for its low coordination. It starts with 5 F as neighbours, of which no F is terminal.", "notation": "Each energy is that of its equation's right side less the left, so it's negative where energy is released. What isn't in square brackets is a gas. OiPr is isopropoxide.", "series": [{"series": "On fluorides and fluorinated surfaces, a metal atom takes 2 OiPr in exchange for the surface's halide", "what_changes": "the surface", "here": "α-AlF₃(01-12) at its fivefold site"}, {"series": "On surfaces of AlF₃, a metal atom takes 2 OiPr in exchange for the surface's halide", "what_changes": "the face or the site", "here": "α-AlF₃(01-12) at its fivefold site"}, {"series": "On α-AlF₃(01-12) at its fivefold site, one Al atom takes 2 of an anionic ligand in exchange for the surface's halide", "what_changes": "the ligand", "here": "OiPr"}, {"series": "On α-AlF₃(01-12) at its fivefold site, one Al atom takes one OiPr after another", "what_changes": "their number", "here": 2}], "method": {"slab": "The slab was cut from the crystal, at r²SCAN+rVV10's lattice, as a stoichiometric and nonpolar one whose ending the learned potential PET-MAD chose. Both its sides were relaxed in r²SCAN+rVV10 before its lowest atoms were held. For this record DFT relaxed all but the 56 held atoms of the slab's 192 (Al₄₈F₁₄₄), in a periodic cell of 13.87 by 13.87 Å at 88° (1.92 nm²) that is 30 Å high.", "dft": "Plane-wave PAW DFT in our DFT code, with a cutoff of 570 eV (around which the plane waves fade out), the Γ point alone, Gaussian smearing of 0.02 eV and a dipole correction. Each gas is one molecule in a box, at the same cutoff. Structures were converged on r²SCAN+rVV10's own forces, to 0.03 eV/Å unless a doubt says otherwise, by our optimiser, in which a learned potential only chooses the next point. Each energy is then a single point with a search for lower electronic states, magnetic ones included. The values in HSE06-D3(BJ), rev-vdW-DF2, RPBE and ωB97M-V are such single points on r²SCAN+rVV10's structures, and not those methods' own minima or saddles. RPBE has no dispersion term, so can put a state that dispersion binds, as it does a large adsorbed molecule, far too high.", "search": "Each changed surface was searched with the potential PET-MAD-S 1.6, learned from r²SCAN without spin, with D3(BJ) added, in 144 to 720 relaxations from random starts, short hot dynamics, ligands placed anew and hops of anions. Only forms in which every ligand is whole and bonded to the reacting atom, and no other metal atom has moved by over 1.6 Å, were counted. Those counts include a deeper search, from new starts and with more moves of anions, for the surface with 2 OiPr on its Al atom and 2 F fewer and the surface without its Al atom and 3 F. The vacancy was also searched without the limit on moves. More starts were then made from these states' forms and their relatives' (with other ligands, or more or fewer, on this slab or a like one), and most were first relaxed and ranked with a second learned potential. Such a start led DFT to the given form of [the surface without its Al atom and 3 F, with its other metal atoms free to change sites]. This record's counts and times leave out that ranking, and the starts that weren't kept. Molecules' shapes and spins were searched with the learned potential OrbMol-v2. DFT relaxed the lowest one or few of each, and its own lowest is given. A lower form may exist.", "crystal": "The bulk crystal is AlF₃ in the space group R-3c, relaxed in r²SCAN+rVV10, with a 5×5×5 mesh of k-points."}, "known_errors": ["This sort missed our check against the temperatures at which chlorosilanes and TiCl₄ begin to etch fluoride powders, which tests only an order. Over 17 cases, the energy of an atom's whole removal from one flat face in r²SCAN+rVV10 put 28 of 38 like pairs (74%) in the measured order, where the mark was 75% and chance gives 50%. Those cases rest on seven slabs, and no other ligand or sort of surface was tested.", "A search with twice the effort and another seed led DFT to a form of one of the changed surfaces over 0.1 eV lower in 11 of 46 repeated cases (by up to 1.33 eV). Those repeats were made without any deeper search. On halides, slabs with 1.5 to 2.1 times the atoms changed 12 cases' energies by 0.076 eV on average (2.1% of their mean size), and by at most 0.22. VASP, on the same structures and where it found the same total moments, changed 26 cases' energies by 0.035 eV on average (1.3% of their mean size), and by at most 0.18. A finer k-mesh changed 24 cases' energies by 0.007 eV on average (0.2% of their mean size), and by at most 0.08.", "With two or more ligands on the atom, one search alone can miss a far lower form. ", "Molecules and crystals passed our check of the changes between like cases, against measured or tabulated enthalpies, which include the vibrations that these energies lack. r²SCAN+rVV10's mean errors, with their shares of the enthalpies' mean size, were 0.17 eV (5%) for 19 sublimations of halides, 0.10 eV (9%) for 13 gaseous dimers and adducts, 0.31 eV (33%) for 9 gas reactions that each exchange two to four F for Cl (half of it from InF₃ alone) and 0.33 eV (35%) for 4 reactions that form gaseous acetylacetonates. In the first two groups its values mostly lie above the enthalpies. On r²SCAN+rVV10's structures the four shares were 4, 8, 50 and 52% in HSE06-D3(BJ); 11, 10, 39 and 46% in rev-vdW-DF2; 43, 42, 41 and 53% in RPBE; 4, 5, 35 and 24% in ωB97M-V.", "Energies are electronic ones, extrapolated to no smearing, with no zero-point, thermal or entropy terms and no spin–orbit coupling. They hold for this slab and coverage, and the slab's size wasn't varied for this case.", "These are differences between minima. No barrier was calculated, nor any decomposition of the ligands, and each gas is the one written molecule, though some would condense or form larger ones."], "values": [{"quantity": "energy to take up the last ligand from its acid", "definition": "[the surface with 1 OiPr on its Al atom and 1 F fewer] + iPrOH → [the surface with 2 OiPr on its Al atom and 2 F fewer] + HF", "eV": {"r²SCAN+rVV10": 1.02, "HSE06-D3(BJ)": 1.0, "rev-vdW-DF2": 0.92, "RPBE": 1.5, "ωB97M-V": 0.91}, "agreement": "The 4 methods with dispersion agree on the sign, and span 0.11 eV, or 11% of r²SCAN+rVV10's value. RPBE, without dispersion, has the same sign as r²SCAN+rVV10."}, {"quantity": "energy for the atom to leave with its ligands", "definition": "[the surface with 2 OiPr on its Al atom and 2 F fewer] → [the surface without its Al atom and 3 F] + AlF(OiPr)₂", "eV": {"r²SCAN+rVV10": 5.72, "HSE06-D3(BJ)": 5.17, "rev-vdW-DF2": 4.8, "RPBE": 2.1, "ωB97M-V": 5.62}, "agreement": "The 4 methods with dispersion agree on the sign, and span 0.92 eV, or 16% of r²SCAN+rVV10's value. RPBE, without dispersion, has the same sign as r²SCAN+rVV10."}, {"quantity": "energy for the atom to leave as its plain halide", "definition": "[the starting surface] → [the surface without its Al atom and 3 F] + AlF₃", "eV": {"r²SCAN+rVV10": 5.7, "HSE06-D3(BJ)": 5.23, "rev-vdW-DF2": 4.76, "RPBE": 3.24, "ωB97M-V": 5.46}, "agreement": "The 4 methods with dispersion agree on the sign, and span 0.94 eV, or 16% of r²SCAN+rVV10's value. RPBE, without dispersion, has the same sign as r²SCAN+rVV10."}, {"quantity": "energy of the whole removal from this site", "definition": "[the starting surface] + 2 iPrOH → [the surface without its Al atom and 3 F] + AlF(OiPr)₂ + 2 HF", "eV": {"r²SCAN+rVV10": 6.65, "HSE06-D3(BJ)": 6.12, "rev-vdW-DF2": 5.68, "RPBE": 4.37, "ωB97M-V": 6.37}, "agreement": "The 4 methods with dispersion agree on the sign, and span 0.97 eV, or 15% of r²SCAN+rVV10's value. RPBE, without dispersion, has the same sign as r²SCAN+rVV10."}, {"quantity": "energy of the vacancy's healing", "definition": "[the surface without its Al atom and 3 F] → [the surface without its Al atom and 3 F, with its other metal atoms free to change sites]", "eV": {"r²SCAN+rVV10": -0.71, "HSE06-D3(BJ)": -0.54, "rev-vdW-DF2": -0.72, "RPBE": -0.78, "ωB97M-V": -0.74}, "agreement": "The 4 methods with dispersion agree on the sign, and span 0.20 eV, or 28% of r²SCAN+rVV10's value. RPBE, without dispersion, has the same sign as r²SCAN+rVV10."}, {"quantity": "energy of the whole removal from the bulk crystal", "definition": "[one Al atom's share of the bulk crystal] + 2 iPrOH → AlF(OiPr)₂ + 2 HF", "eV": {"r²SCAN+rVV10": 4.39, "HSE06-D3(BJ)": 4.03, "rev-vdW-DF2": 3.75, "RPBE": 2.94, "ωB97M-V": 4.17}, "agreement": "The 4 methods with dispersion agree on the sign, and span 0.64 eV, or 15% of r²SCAN+rVV10's value. RPBE, without dispersion, has the same sign as r²SCAN+rVV10."}], "notes": ["In the search for the surface with 2 OiPr on its Al atom and 2 F fewer, the learned potential met a form 0.77 eV below its own lowest, in which a ligand was no longer bonded to the reacting atom, and which DFT didn't calculate. That form was passed over, so the state may be metastable.", "With 2 OiPr, 1 of the surface's own F has gone to a new site, and that state's energy includes this, on which the methods can differ much.", "The energies of leaving and removal are to the vacancy at the atom's own site. Adding the energy of healing gives them once its neighbours have moved."], "states": {"about": "All of these are r²SCAN+rVV10's, unless a key names another method. An atom's number is its place in the cell, and a bonded neighbour is any atom within about 1.3 times the sum of the covalent radii. A slab's gap and edges are those of the whole thin slab at its k-points, surface states and underside included, so they aren't the material's own. Where a molecule has no bound empty level, its LUMO is a state of its box. The dipole is the whole cell's, and is positive where its positive end is on top. Numbers differ from state to state. Positions are those of the reacting atom, its ligands and their bonded neighbours, or of the atoms around a vacancy, with the vacuum along +z.", "each": [{"state": "the starting surface", "formula": "Al₄₈F₁₄₄", "bonded_neighbours_Å": {"Al16": "F102 1.73, F103 1.75, F101 1.76, F100 1.76, F104 1.76"}, "bonds_that_tie_it_to_the_surface_Å": {"Al16": [1.73, 1.75, 1.76, 1.76, 1.76]}, "bader_charges_e": {"Al16": 2.66}, "gap_eV": {"r²SCAN+rVV10": 6.76, "HSE06-D3(BJ)": 8.2}, "band_edges_from_the_vacuum_eV": {"r²SCAN+rVV10": {"highest_filled": -10.18, "lowest_empty": -3.42}, "HSE06-D3(BJ)": {"highest_filled": -11.37, "lowest_empty": -3.17}}, "dipole_e_Å": 0.0, "positions_Å": "Al16 10.92 3.88 14.53; F100 12.66 4.09 14.42; F101 10.80 5.52 15.13; F102 10.51 4.20 12.88; F103 9.29 3.56 15.10; F104 11.20 2.14 14.41"}, {"state": "the surface with 1 OiPr on its Al atom and 1 F fewer", "formula": "Al₄₈C₃H₇OF₁₄₃", "other_starts_relaxed_by_dft_lie_higher_by_eV": [0.14, 0.29, 0.37], "bonded_neighbours_Å": {"Al16": "F101 1.76, F102 1.79, F103 1.79, F100 1.80, O192 1.81, C194 2.55"}, "bonds_that_tie_it_to_the_surface_Å": {"Al16": [1.76, 1.79, 1.79, 1.8]}, "ligands'_bonds_to_metal_atoms_Å": ["OiPr: O192–Al15 1.88, O192–Al16 1.81"], "rise_from_its_starting_place_Å": 0.1, "bader_charges_e": {"Al16": 2.64, "O192": -1.41, "sum over the ligands": -0.8}, "gap_eV": {"r²SCAN+rVV10": 5.9, "HSE06-D3(BJ)": 7.02}, "dipole_e_Å": 0.63}, {"state": "the surface with 2 OiPr on its Al atom and 2 F fewer", "formula": "Al₄₈C₆H₁₄O₂F₁₄₂", "other_starts_relaxed_by_dft_lie_higher_by_eV": [0.09, 0.19, 0.37, 0.41, 0.66], "bonded_neighbours_Å": {"Al16": "F102 1.77, F100 1.79, F103 1.82, F101 1.87, O191 2.01, O202 2.02"}, "bonds_that_tie_it_to_the_surface_Å": {"Al16": [1.77, 1.79, 1.82, 1.87]}, "ligands'_bonds_to_metal_atoms_Å": ["OiPr: O191–Al16 2.01, O191–Al18 1.90", "OiPr: O202–Al15 1.84, O202–Al16 2.02"], "rise_from_its_starting_place_Å": 0.17, "bader_charges_e": {"Al16": 2.64, "O191": -1.41, "O202": -1.4, "sum over the ligands": -1.6}, "gap_eV": {"r²SCAN+rVV10": 5.58, "HSE06-D3(BJ)": 6.7}, "band_edges_from_the_vacuum_eV": {"r²SCAN+rVV10": {"highest_filled": -7.89, "lowest_empty": -2.31}, "HSE06-D3(BJ)": {"highest_filled": -8.76, "lowest_empty": -2.06}}, "dipole_e_Å": 1.28, "positions_Å": "Al15 11.13 7.12 14.68; Al16 10.97 3.61 14.70; Al18 10.93 0.60 14.72; F100 12.70 4.02 14.56; F101 10.62 4.24 12.98; F102 9.22 3.49 14.91; F103 11.33 2.09 13.76; O191 10.99 2.03 15.96; C192 10.79 1.89 17.39; C193 11.98 1.17 17.99; C194 9.48 1.17 17.66; H195 10.73 2.89 17.81; H196 12.05 0.14 17.62; H197 12.91 1.69 17.76; H198 11.88 1.12 19.08; H199 8.64 1.73 17.24; H200 9.31 1.07 18.73; H201 9.49 0.16 17.24; O202 10.79 5.48 15.44; C203 10.44 5.51 16.88; C204 9.69 6.78 17.22; C205 11.69 5.37 17.71; H206 9.76 4.67 17.04; H207 8.68 6.79 16.81; H208 10.23 7.70 16.93; H209 9.58 6.85 18.31; H210 12.32 6.27 17.64; H211 12.31 4.53 17.40; H212 11.42 5.24 18.76"}, {"state": "iPrOH", "formula": "C₃H₈O", "bonded_neighbours_Å": {"H1": "O2 0.96"}, "bader_charges_e": {"H1": 0.55, "O2": -1.11}}, {"state": "HF", "formula": "HF", "bonded_neighbours_Å": {"H1": "F2 0.92"}, "bader_charges_e": {"H1": 0.72, "F2": -0.72}}, {"state": "the surface without its Al atom and 3 F", "formula": "Al₄₇F₁₄₁", "other_starts_relaxed_by_dft_lie_higher_by_eV": [0.11, 0.18, 0.31], "bonded_neighbours_Å": {"F100": "Al14 1.70", "F101": "Al17 1.64", "Al35": "F176 1.64, F146 1.74, F91 1.78, F103 1.85, F141 1.87", "Al15": "F174 1.64, F98 1.77, F97 1.80, F99 1.82, F137 1.84", "Al17": "F101 1.64, F60 1.76, F114 1.81, F64 1.83, F102 1.83", "Al44": "F179 1.64, F171 1.72, F166 1.77, F167 1.85, F172 1.88", "F99": "Al43 1.78, Al15 1.82", "Al43": "F170 1.73, F168 1.75, F172 1.76, F169 1.77, F99 1.78"}, "gap_eV": {"r²SCAN+rVV10": 6.02, "HSE06-D3(BJ)": 7.42}, "dipole_e_Å": 0.46, "positions_Å": "Al15 11.12 7.30 14.75; Al17 10.87 0.34 14.80; Al35 7.53 3.87 14.70; Al43 14.56 7.33 14.50; Al44 14.53 3.80 14.86; F99 12.89 7.02 15.03; F100 10.51 4.28 12.85; F101 11.01 1.89 15.33"}, {"state": "AlF(OiPr)₂", "formula": "AlC₆H₁₄O₂F", "bonded_neighbours_Å": {"Al1": "F2 1.64, O3 1.67, O14 1.68"}, "bader_charges_e": {"Al1": 2.56, "F2": -0.88, "O3": -1.43, "O14": -1.44}, "homo_lumo_gap_eV": {"r²SCAN+rVV10": 5.9, "HSE06-D3(BJ)": 6.69}, "positions_Å": "Al1 7.58 9.32 10.10; F2 6.39 8.90 11.15; O3 7.27 10.59 9.06; C4 8.05 11.21 8.04; C5 8.35 10.22 6.93; C6 9.31 11.81 8.62; H7 7.42 12.02 7.63; H8 8.98 9.41 7.31; H9 7.42 9.79 6.54; H10 8.88 10.70 6.11; H11 9.95 11.02 9.03; H12 9.88 12.35 7.86; H13 9.07 12.51 9.43; O14 9.03 8.48 10.06; C15 9.62 7.43 10.83; C16 9.47 7.70 12.31; C17 11.07 7.31 10.41; H18 9.10 6.49 10.58; H19 8.42 7.79 12.59; H20 9.98 8.64 12.57; H21 9.91 6.90 12.90; H22 11.61 8.23 10.65; H23 11.15 7.14 9.34; H24 11.55 6.48 10.93"}, {"state": "AlF₃", "formula": "AlF₃", "bonded_neighbours_Å": {"Al1": "F4 1.63, F3 1.63, F2 1.63"}, "bader_charges_e": {"Al1": 2.6, "F4": -0.87}}, {"state": "the surface without its Al atom and 3 F, with its other metal atoms free to change sites", "formula": "Al₄₇F₁₄₁", "other_starts_relaxed_by_dft_lie_higher_by_eV": [0.34, 0.46, 0.76, 0.89], "bonded_neighbours_Å": {"Al44": "F101 1.77, F100 1.78, F99 1.81, F91 1.90, F102 1.93, F142 1.97", "F102": "Al17 1.89, Al44 1.93", "F99": "Al44 1.81, Al15 1.90", "F100": "Al44 1.78, Al14 1.80", "F101": "Al44 1.77, Al35 1.84", "Al35": "F177 1.63, F175 1.81, F104 1.82, F178 1.83, F101 1.84", "Al16": "F136 1.76, F149 1.78, F105 1.80, F178 1.82, F104 1.82, F103 1.83", "Al33": "F171 1.63, F148 1.77, F147 1.80, F172 1.81, F166 1.89"}, "gap_eV": {"r²SCAN+rVV10": 6.68, "HSE06-D3(BJ)": 8.1}, "dipole_e_Å": 0.27}]}, "run_times": ["r²SCAN+rVV10 relaxation in our DFT code, with the learned potential PET-MAD choosing the steps, 20 runs (188 to 212 atoms): 57 to 341 s each on 16 vCPUs (AMD EPYC, AMD EPYC 9755, Intel Xeon, Intel Xeon 6975P-C).", "r²SCAN+rVV10 single point in our DFT code, with a search for lower electronic states, 20 runs (188 to 212 atoms): 75 to 404 s each on 16 vCPUs (AMD EPYC, AMD EPYC 9755, Intel Xeon, Intel Xeon 6975P-C).", "search for low forms with the learned potential PET-MAD and D3(BJ), 5 runs (188 to 212 atoms): 2,751 to 7,490 s each on 16 vCPUs (AMD EPYC, Intel Xeon).", "search for low forms with the learned potential PET-MAD and D3(BJ), 3 runs (188 to 192 atoms): 2,976 to 3,801 s each on 32 vCPUs (AMD EPYC).", "rev-vdW-DF2 single point in our DFT code, with a search for lower electronic states, 5 runs (188 to 212 atoms): 57 to 162 s each on 16 vCPUs (AMD EPYC, AMD EPYC 9755, Intel Xeon 6975P-C).", "RPBE single point in our DFT code, with a search for lower electronic states, 5 runs (188 to 212 atoms): 40 to 147 s each on 16 vCPUs (AMD EPYC, AMD EPYC 9755, Intel Xeon).", "HSE06-D3(BJ) single point in our DFT code, with a search for lower electronic states, 2 runs (188 to 192 atoms): 16 to 24 s each on one H200.", "ωB97M-V single point in our DFT code, with a search for lower electronic states, 2 runs (188 to 192 atoms): 45 to 52 s each on one H200.", "HSE06-D3(BJ) single point in our DFT code, with a search for lower electronic states (202 atoms): 757 s on 16 vCPUs (Intel Xeon).", "a run of our DFT code that needed more memory (202 atoms): 1,128 s on 16 vCPUs (AMD EPYC 9755).", "ωB97M-V single point in our DFT code, with a search for lower electronic states, 3 runs (188 to 212 atoms): 46 to 58 s each on one H100.", "HSE06-D3(BJ) single point in our DFT code, with a search for lower electronic states, 2 runs (188 to 212 atoms): 21 to 29 s each on one H100.", "search for a molecule's low forms with the learned potential OrbMol-v2, 4 runs (2 to 24 atoms): 16 to 102 s each on 8 vCPUs (AMD EPYC).", "r²SCAN+rVV10 relaxation of a molecule in our DFT code, with the learned potential OrbMol-v2 choosing the steps, 4 runs (2 to 24 atoms): 12 to 46 s each on 16 vCPUs (AMD EPYC).", "r²SCAN+rVV10 single point of a molecule in our DFT code, with a search for lower electronic states, 3 runs (2 to 12 atoms): 29 to 40 s each on 8 vCPUs (AMD EPYC).", "rev-vdW-DF2 single point of a molecule in our DFT code, with a search for lower electronic states, 3 runs (2 to 12 atoms): 18 to 24 s each on 8 vCPUs (AMD EPYC).", "RPBE single point of a molecule in our DFT code, with a search for lower electronic states, 3 runs (2 to 12 atoms): 9 to 14 s each on 8 vCPUs (AMD EPYC).", "HSE06-D3(BJ) single point of a molecule in our DFT code, with a search for lower electronic states, 3 runs (2 to 12 atoms): 19 to 32 s each on 8 vCPUs (AMD EPYC).", "a run of our DFT code that needed more memory (12 atoms): 41 s on 8 vCPUs (AMD EPYC).", "ωB97M-V single point of a molecule in our DFT code, with a search for lower electronic states (12 atoms): 16 s on one H200.", "ωB97M-V single point of a molecule in our DFT code, with a search for lower electronic states, 2 runs (2 to 4 atoms): 63 to 66 s each on 8 vCPUs (AMD EPYC).", "r²SCAN+rVV10 single point of a molecule in our DFT code, with a search for lower electronic states (24 atoms): 78 s on 16 vCPUs (Intel Xeon).", "rev-vdW-DF2 single point of a molecule in our DFT code, with a search for lower electronic states (24 atoms): 41 s on 16 vCPUs (AMD EPYC).", "RPBE single point of a molecule in our DFT code, with a search for lower electronic states (24 atoms): 22 s on 16 vCPUs (Intel Xeon).", "HSE06-D3(BJ) single point of a molecule in our DFT code, with a search for lower electronic states (24 atoms): 72 s on 16 vCPUs (AMD EPYC).", "ωB97M-V single point of a molecule in our DFT code, with a search for lower electronic states (24 atoms): 175 s on 16 vCPUs (AMD EPYC).", "r²SCAN+rVV10 single point of the bulk crystal in our DFT code, with a search for lower electronic states (8 atoms): 4 s on 16 vCPUs (AMD EPYC).", "rev-vdW-DF2 single point of the bulk crystal in our DFT code, with a search for lower electronic states (8 atoms): 4 s on 16 vCPUs (AMD EPYC).", "RPBE single point of the bulk crystal in our DFT code, with a search for lower electronic states (8 atoms): 3 s on 16 vCPUs (AMD EPYC).", "HSE06-D3(BJ) single point of the bulk crystal in our DFT code, with a search for lower electronic states (8 atoms): 42 s on 16 vCPUs (AMD EPYC).", "ωB97M-V single point of the bulk crystal in our DFT code, with a search for lower electronic states (8 atoms): 23 s on one H200."]}